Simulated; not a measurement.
{"formula": "FrReF6", "space_group": "R-3m", "property": "band gap", "method": {"name": "HSE06, without phonons or spin–orbit coupling", "program": "dft", "known_error": "In our one test on a magnet of a 4d or 5d metal HSE06's gap was about 2 eV wider than the measured one, and in 44 magnetic insulators of 3d metals it missed by 0.7 eV on average."}, "notes": ["Spin–orbit coupling, which is left out, may change this gap.", "Coordinates of k are in the reciprocal axes of the conventional cell.", "The remaining notes are on the crystal's structure and ground state.", "Nearly all the compounds of Fr from which the hull is built are copies of like elements' compounds, so a missing competing phase is likelier than usual.", "The magnetic orders were compared without spin–orbit coupling, which is strong on Re, and can change which is lowest.", "r²SCAN can choose the wrong magnetic order, or give one to a crystal that really has none."], "caution": "The crystal's structure or ground state is in some doubt; see the notes after the results.", "values": {"band_gap_eV": 1.89, "gap_type": "direct", "valence_top_at": "zone-boundary point k = (0.5, 0.5, 0)", "conduction_bottom_at": "zone-boundary point k = (0.5, 0.5, 0)", "least_direct_gap_eV": 1.89, "band_gap_with_spin_orbit_eV": null}, "structure": {"cell": {"a": 8.148, "c": 8.246}, "sites": [["Fr", "3a", 0, 0, 0], ["Re", "3b", 0, 0, 0.5], ["F", "18h", 0.108, 0.892, 0.6362]], "relaxed_in": "r²SCAN", "starting_structure": "a guess, made by putting other elements into another crystal's structure, with its cell estimated from like compounds, by learned potentials and a fit to DFT's volumes"}, "ground_state": {"method": "r²SCAN", "program": "dft", "energy_above_hull_meV_per_atom": 0, "band_gap_eV": 0.41, "band_gap_with_spin_orbit_eV": 0.39, "magnetic_order": "ferromagnetic", "kind_of_order_is_decided_in_this_method": false}, "notes_on_the_results": {"notes": ["Both edges belong to the majority spin.", "HSE06 with spin–orbit coupling isn't set up here for magnets. The change that the coupling makes in r²SCAN would leave a gap of 1.87 eV, but what it does to this partly filled shell there needn't hold in HSE06.", "The remaining notes are on the crystal's structure and ground state.", "The magnetic order is undecided, since the lowest states are too close to rank with confidence.", "The gap depends on the order: in r²SCAN and on the same k-points, another state, with opposed spins and no net moment, has a gap that is 0.09 eV wider.", "A distortion to a lower symmetry strains the crystal by up to 2.0% and shifts atoms by up to 0.02 Å, which is averaged out in the structure that is given."]}, "run_times": {"this_property": ["HSE06 single point with band energies (8 atoms, 45 k-points, bands at 6 k-points, spin-polarised): 19 s on 16 vCPUs (Intel Xeon)."]}}